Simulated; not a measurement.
{"material": "VB on InP(001)", "family": "metallic compounds on III–V and II–VI semiconductors", "design": {"semiconductor": "InP", "face": "(001)", "contact": "VB"}, "name": "VB on InP(001)", "semiconductor": "InP", "semiconductor_face": "(001)", "contact": "VB", "contact_structure": "relaxed from COD 2107291", "contact_space_group": "Cmcm", "spin": "none, so any magnetic order is left out", "terminating_element": null, "segregated_element": null, "method": "Periodic cells of alternating semiconductor and contact, each with two interfaces and its own orientation of the contact, which takes the strain. The learned potential PET-MAD chose each cell's endings and arrangement. Our DFT code then relaxed all but the semiconductor's middle in r²SCAN (PAW, 480 eV). A barrier joins r²SCAN's Fermi level to the bulk's HSE06 band edges through the electrostatic potential in that middle, with spin–orbit coupling in the valence edge. It and the interface energy are means of the cell's two interfaces. The interface energy is against the bulk semiconductor and the strained contact, whose strain energy is the learned potential's, at the chemical potentials given, which are in the middle of any range that is left free, and against the pure element for any added atoms. That with no reservoir has each cell at the potentials that favour it least, of those that the two crystals allow. A relaxation has settled once its forces are under 0.12 eV/Å and the next step promises under 0.03 eV, or once they are under 0.35 eV/Å and two steps have gained under 0.03 eV.", "check_against_measurements": {"summary": "This method failed its comparison with measurements on such contacts. Against 47 published barriers of cleanly laid contacts on III–V crystals, nearly all pure metals and two on an antimony-covered face, it was 0.30 eV off (root mean square), and 0.19 eV too low on average. The difference between two contacts on one crystal was 0.22 eV off, which is worse than the 0.17 eV of predicting none, though the difference between two semiconductors under one metal did beat that. These compounds, the ordered alloys and interface energies are unchecked. So these values are this method's, and aren't known to be a real contact's.", "properties": {}}, "notes": ["every interface is clean and at 0 K; the search lets the outer 3 to 4 Å of each crystal mix, which for a reactive metal can take up most or all of the contact, as that may be only 11 Å thick", "the search is short and can miss the lowest arrangement, and the barriers have no image lowering or band bending", "the k-mesh is shifted to leave out the zone's centre, so states at a band's very edge aren't sampled; a negative barrier means that the Fermi level lies in the band, and its size is rough", "VASP supplied the band edges' small steps from the k-mesh to the true extrema, and the spin–orbit shift"], "caution": "Some of these results are doubtful; see the notes after them.", "electron_barrier_eV": 0.28, "hole_barrier_eV": 1.05, "hse06_band_gap_eV": 1.34, "interface_energy_J_per_m2": 1.5, "interface_energy_with_no_reservoir_J_per_m2": 2.81, "values_are": "means over the cells", "cells_without_a_result": 0, "barrier_standard_error_eV": 0.11, "barrier_standard_error_is": "from these cells' scatter", "chemical_potentials_against_the_elements_eV": {"In": -0.38, "P": -0.38, "V": -0.92, "B": -0.92}, "cells": [{"contact_face": "(110)", "contact_strains_percent": [3.5, -0.2], "area_angstrom2": 52.3, "formula": "B32In25P29V40", "electron_barrier_eV": 0.38, "hole_barrier_eV": 0.95, "interface_energy_J_per_m2": 1.42, "rough_electron_barriers_at_the_semiconductors_upper_and_lower_faces_from_the_field_in_its_middle_eV": [0.55, 0.21], "k_mesh": [6, 4, 1], "largest_force_eV_per_angstrom": 0.086, "relaxation_settled": true, "thickest_mixed_layer_angstrom": 0.0, "contact_atoms": 72, "contact_atoms_over_3.6_angstrom_from_the_semiconductors": 46, "structure_from_the_learned_potential": {"lattice_angstrom": [[4.174, 4.174, 0.0], [-8.349, 4.174, 0.0], [-0.478, -1.549, 38.955]], "species": ["V", "V", "V", "V", "B", "B", "B", "B", "B", "B", "B", "B", "V", "V", "V", "V", "V", "V", "V", "V", "P", "P", "P", "P", "In", "In", "In", "In", "P", "P", "P", "In", "In", "In", "P", "P", "P", "In", "In", "In", "P", "P", "P", "In", "In", "In", "P", "P", "P", "In", "In", "In", "P", "P", "P", "In", "In", "In", "P", "P", "P", "In", "In", "In", "P", "P", "P", "In", "In", "In", "P", "P", "P", "P", "V", "V", "V", "V", "V", "V", "V", "V", "B", "B", "B", "B", "B", "B", "B", "B", "V", "V", "V", "V", "V", "V", "V", "V", "B", "B", "B", "B", "B", "B", "B", "B", "V", "V", "V", "V", "V", "V", "V", "V", "B", "B", "B", "B", "B", "B", "B", "B", "V", "V", "V", "V"], "cartesian_positions_angstrom": [[-3.951, 3.931, -16.314], [-1.865, 6.016, -16.311], [-0.814, 0.793, -16.297], [1.273, 2.879, -16.298], [-0.334, 4.486, -15.529], [-2.423, 2.403, -15.521], [-5.563, 5.539, -15.492], [-3.475, 7.628, -15.484], [0.049, 6.19, -15.144], [-2.041, 4.106, -15.13], [-5.173, 7.238, -15.088], [-7.258, 5.148, -15.088], [-0.499, 2.57, -14.404], [-3.638, 5.698, -14.4], [-5.713, 3.607, -14.4], [1.578, 4.661, -14.404], [-1.037, 5.21, -13.566], [-3.176, 3.13, -13.563], [2.074, 2.077, -13.453], [4.163, 4.163, -13.429], [-1.622, 1.643, -12.575], [-2.586, 6.696, -12.564], [0.431, 3.692, -12.567], [-4.64, 4.649, -12.555], [2.859, 3.328, -11.089], [-7.079, 5.007, -11.085], [-1.412, 6.179, -10.265], [-2.764, 2.161, -10.252], [-2.086, 4.174, -8.89], [-6.288, 4.094, -8.86], [2.114, 4.245, -8.854], [-4.16, 4.246, -7.401], [4.175, 4.172, -7.37], [-0.018, 4.101, -7.398], [-4.182, 6.275, -5.888], [0.009, 2.069, -5.887], [-4.173, 2.087, -5.966], [-2.087, 2.087, -4.428], [-2.087, 6.262, -4.428], [-6.262, 6.262, -4.428], [-2.087, 4.174, -2.952], [-6.262, 4.174, -2.952], [2.087, 4.174, -2.952], [4.174, 4.174, -1.476], [0.0, 4.174, -1.476], [-4.174, 4.174, -1.476], [0.0, 2.087, 0.0], [-4.174, 2.087, 0.0], [-4.174, 6.262, 0.0], [-2.087, 6.262, 1.476], [2.087, 2.087, 1.476], [-2.087, 2.087, 1.476], [-6.262, 4.174, 2.952], [2.087, 4.174, 2.952], [-2.087, 4.174, 2.952], [0.0, 4.174, 4.428], [-4.174, 4.174, 4.428], [0.0, 0.0, 4.428], [-4.214, 2.084, 5.89], [-4.135, 6.264, 5.891], [0.0, 2.086, 5.939], [2.154, 2.091, 7.366], [-2.156, 2.088, 7.366], [-2.088, 6.262, 7.426], [2.083, 4.176, 8.856], [-2.166, 4.161, 8.883], [-6.191, 4.189, 8.882], [0.011, 0.638, 10.179], [-0.023, 3.537, 10.184], [-4.181, 4.176, 10.532], [-5.72, 5.814, 12.401], [-0.516, 4.771, 12.399], [-3.616, 7.791, 12.399], [-2.598, 2.585, 12.41], [-4.165, 4.205, 13.343], [1.046, 3.144, 13.354], [-1.016, 1.078, 13.357], [-2.069, 6.282, 13.369], [-6.805, 4.765, 14.227], [-1.595, 3.715, 14.23], [-4.725, 6.853, 14.249], [0.496, 5.804, 14.253], [2.034, 4.266, 14.946], [-5.271, 3.227, 14.954], [-3.187, 5.31, 14.954], [-0.054, 2.179, 14.956], [0.331, 3.878, 15.343], [-1.755, 1.794, 15.346], [-2.799, 7.014, 15.347], [-4.888, 4.927, 15.35], [-0.233, 0.271, 16.146], [-1.279, 5.49, 16.146], [-3.364, 3.402, 16.148], [1.854, 2.359, 16.148], [-0.791, 2.916, 17.003], [-3.921, 6.048, 17.006], [1.298, 5.002, 17.003], [-6.01, 3.961, 17.005], [-2.392, 4.517, 17.812], [2.828, 3.472, 17.812], [-4.48, 2.43, 17.811], [0.74, 1.384, 17.812], [-4.104, 4.142, 18.172], [1.115, 3.097, 18.172], [-2.017, 6.229, 18.172], [-0.972, 1.01, 18.172], [-5.7, 5.737, 18.974], [-0.482, 4.694, 18.966], [-3.612, 7.825, 18.974], [-2.569, 2.607, 18.967], [-0.002, 2.128, 19.827], [-3.136, 5.261, 19.828], [2.085, 4.215, 19.826], [-5.223, 3.174, 19.828], [-1.602, 3.727, 20.62], [-4.731, 6.856, 20.629], [0.485, 5.814, 20.619], [-6.818, 4.768, 20.629], [-3.314, 3.352, 20.981], [1.906, 2.307, 20.99], [-1.228, 5.439, 20.98], [-0.182, 0.219, 20.99], [-4.915, 4.954, 21.804], [0.307, 3.906, 21.782], [-2.829, 7.04, 21.802], [-1.782, 1.819, 21.783]]}, "structure_relaxed_in_r2scan": {"lattice_angstrom": [[4.174, 4.174, 0.0], [-8.349, 4.174, 0.0], [-0.483, -1.552, 38.952]], "species": ["V", "V", "V", "V", "B", "B", "B", "B", "B", "B", "B", "B", "V", "V", "V", "V", "V", "V", "V", "V", "P", "P", "P", "P", "In", "In", "In", "In", "P", "P", "P", "In", "In", "In", "P", "P", "P", "In", "In", "In", "P", "P", "P", "In", "In", "In", "P", "P", "P", "In", "In", "In", "P", "P", "P", "In", "In", "In", "P", "P", "P", "In", "In", "In", "P", "P", "P", "In", "In", "In", "P", "P", "P", "P", "V", "V", "V", "V", "V", "V", "V", "V", "B", "B", "B", "B", "B", "B", "B", "B", "V", "V", "V", "V", "V", "V", "V", "V", "B", "B", "B", "B", "B", "B", "B", "B", "V", "V", "V", "V", "V", "V", "V", "V", "B", "B", "B", "B", "B", "B", "B", "B", "V", "V", "V", "V"], "cartesian_positions_angstrom": [[-3.942, 3.928, -16.316], [-1.857, 6.014, -16.32], [-0.802, 0.783, -16.29], [1.286, 2.87, -16.295], [-0.328, 4.482, -15.548], [-2.412, 2.396, -15.547], [-5.557, 5.535, -15.494], [-3.47, 7.623, -15.483], [0.064, 6.184, -15.176], [-2.025, 4.097, -15.164], [-5.16, 7.231, -15.085], [-7.25, 5.142, -15.086], [-0.507, 2.58, -14.408], [-3.621, 5.676, -14.408], [-5.697, 3.587, -14.4], [1.564, 4.672, -14.399], [-1.036, 5.221, -13.596], [-3.173, 3.144, -13.598], [2.078, 2.078, -13.457], [4.17, 4.161, -13.408], [-1.633, 1.652, -12.563], [-2.589, 6.694, -12.556], [0.404, 3.697, -12.548], [-4.637, 4.647, -12.551], [2.841, 3.338, -11.081], [-7.067, 5.015, -11.074], [-1.412, 6.189, -10.245], [-2.777, 2.161, -10.237], [-2.09, 4.175, -8.884], [-6.287, 4.102, -8.852], [2.107, 4.252, -8.845], [-4.158, 4.247, -7.396], [4.174, 4.172, -7.369], [-0.023, 4.101, -7.395], [-4.184, 6.278, -5.884], [0.009, 2.068, -5.884], [-4.175, 2.087, -5.956], [-2.087, 2.087, -4.428], [-2.087, 6.262, -4.428], [-6.262, 6.262, -4.428], [-2.087, 4.174, -2.952], [-6.262, 4.174, -2.952], [2.087, 4.174, -2.952], [4.174, 4.174, -1.476], [0.0, 4.174, -1.476], [-4.174, 4.174, -1.476], [0.0, 2.087, 0.0], [-4.174, 2.087, 0.0], [-4.174, 6.262, 0.0], [-2.087, 6.262, 1.476], [2.087, 2.087, 1.476], [-2.087, 2.087, 1.476], [-6.262, 4.174, 2.952], [2.087, 4.174, 2.952], [-2.087, 4.174, 2.952], [0.0, 4.174, 4.428], [-4.174, 4.174, 4.428], [0.0, 0.0, 4.428], [-4.211, 2.085, 5.885], [-4.134, 6.264, 5.884], [0.002, 2.088, 5.929], [2.156, 2.088, 7.364], [-2.152, 2.092, 7.363], [-2.086, 6.264, 7.416], [2.09, 4.178, 8.844], [-2.137, 4.169, 8.883], [-6.204, 4.185, 8.883], [0.008, 0.662, 10.165], [0.0, 3.521, 10.17], [-4.17, 4.174, 10.495], [-5.716, 5.815, 12.392], [-0.517, 4.771, 12.398], [-3.623, 7.794, 12.398], [-2.604, 2.579, 12.392], [-4.161, 4.203, 13.345], [1.037, 3.142, 13.356], [-1.015, 1.074, 13.356], [-2.074, 6.275, 13.37], [-6.811, 4.767, 14.241], [-1.601, 3.717, 14.24], [-4.737, 6.856, 14.272], [0.494, 5.805, 14.275], [2.022, 4.272, 14.962], [-5.28, 3.234, 14.96], [-3.201, 5.316, 14.968], [-0.066, 2.185, 14.966], [0.326, 3.879, 15.362], [-1.759, 1.795, 15.358], [-2.802, 7.015, 15.358], [-4.895, 4.931, 15.365], [-0.238, 0.276, 16.148], [-1.283, 5.492, 16.143], [-3.37, 3.404, 16.147], [1.847, 2.364, 16.144], [-0.79, 2.913, 17.015], [-3.918, 6.045, 17.019], [1.302, 4.996, 17.014], [-6.007, 3.958, 17.015], [-2.395, 4.517, 17.811], [2.826, 3.469, 17.814], [-4.483, 2.429, 17.81], [0.737, 1.383, 17.812], [-4.107, 4.142, 18.173], [1.113, 3.096, 18.176], [-2.018, 6.23, 18.174], [-0.974, 1.009, 18.174], [-5.699, 5.732, 18.971], [-0.484, 4.692, 18.962], [-3.614, 7.821, 18.971], [-2.57, 2.602, 18.961], [-0.001, 2.124, 19.826], [-3.135, 5.259, 19.827], [2.086, 4.213, 19.826], [-5.223, 3.173, 19.827], [-1.601, 3.722, 20.615], [-4.73, 6.851, 20.63], [0.487, 5.81, 20.613], [-6.817, 4.763, 20.628], [-3.312, 3.35, 20.976], [1.909, 2.302, 20.989], [-1.224, 5.436, 20.975], [-0.18, 0.215, 20.991], [-4.92, 4.955, 21.793], [0.305, 3.905, 21.766], [-2.833, 7.04, 21.791], [-1.784, 1.816, 21.767]]}}, {"contact_face": "(010)", "contact_strains_percent": [-0.2, -2.6], "area_angstrom2": 69.7, "formula": "B64In32P36V64", "electron_barrier_eV": -0.04, "hole_barrier_eV": 1.37, "interface_energy_J_per_m2": 1.64, "k_mesh": [4, 4, 1], "largest_force_eV_per_angstrom": 0.053, "relaxation_settled": true, "thickest_mixed_layer_angstrom": 0.0, "contact_atoms": 128, "contact_atoms_over_3.6_angstrom_from_the_semiconductors": 80, "structure_from_the_learned_potential": {"lattice_angstrom": [[8.349, 0.0, 0.0], [0.0, 8.349, 0.0], [4.162, -2.068, 41.126]], "species": ["V", "V", "V", "V", "V", "V", "V", "V", "B", "B", "B", "B", "B", "B", "B", "B", "B", "B", "B", "B", "B", "B", "B", "B", "V", "V", "V", "V", "V", "V", "V", "V", "P", "P", "P", "P", "In", "In", "In", "In", "P", "P", "P", "P", "In", "In", "In", "In", "P", "P", "P", "P", "In", "In", "In", "In", "P", "P", "P", "P", "In", "In", "In", "In", "P", "P", "P", "P", "In", "In", "In", "In", "P", "P", "P", "P", "In", "In", "In", "In", "P", "P", "P", "P", "In", "In", "In", "In", "P", "P", "P", "P", "In", "In", "In", "In", "P", "P", "P", "P", "V", "V", "V", "V", "V", "V", "V", "V", "B", "B", "B", "B", "B", "B", "B", "B", "B", "B", "B", "B", "B", "B", "B", "B", "V", "V", "V", "V", "V", "V", "V", "V", "V", "V", "V", "V", "V", "V", "V", "V", "B", "B", "B", "B", "B", "B", "B", "B", "B", "B", "B", "B", "B", "B", "B", "B", "V", "V", "V", "V", "V", "V", "V", "V", "V", "V", "V", "V", "V", "V", "V", "V", "B", "B", "B", "B", "B", "B", "B", "B", "B", "B", "B", "B", "B", "B", "B", "B", "V", "V", "V", "V", "V", "V", "V", "V"], "cartesian_positions_angstrom": [[5.225, 3.119, -15.719], [1.051, 3.119, -15.719], [1.051, 7.293, -15.719], [5.225, 7.293, -15.719], [3.136, 1.028, -15.719], [7.31, 5.202, -15.719], [3.136, 5.202, -15.719], [7.31, 1.028, -15.719], [3.129, 3.123, -15.016], [3.129, 7.297, -15.016], [1.059, 1.024, -15.017], [1.059, 5.198, -15.017], [7.303, 7.297, -15.016], [7.303, 3.123, -15.016], [5.233, 1.024, -15.017], [5.233, 5.198, -15.017], [4.181, 2.073, -14.112], [0.006, 2.073, -14.112], [4.181, 6.247, -14.112], [0.006, 6.247, -14.112], [2.094, 4.161, -14.028], [2.094, 8.336, -14.028], [6.269, 4.161, -14.028], [6.269, 8.336, -14.028], [0.007, 8.332, -13.344], [0.007, 4.158, -13.344], [4.182, 4.158, -13.344], [4.182, 8.332, -13.344], [2.095, 6.247, -13.309], [2.095, 2.072, -13.309], [6.269, 6.247, -13.309], [6.269, 2.072, -13.309], [0.005, 2.069, -12.067], [0.005, 6.244, -12.067], [4.18, 6.244, -12.067], [4.18, 2.069, -12.067], [6.262, 2.083, -10.333], [2.088, 6.258, -10.333], [2.088, 2.083, -10.333], [6.262, 6.258, -10.333], [2.087, 4.171, -8.882], [6.262, 8.346, -8.882], [2.087, 8.346, -8.882], [6.262, 4.171, -8.882], [4.173, 4.175, -7.381], [4.173, 8.35, -7.381], [-0.001, 4.175, -7.381], [-0.001, 8.349, -7.381], [4.175, 6.261, -5.926], [4.175, 2.086, -5.926], [0.001, 6.261, -5.926], [0.001, 2.086, -5.926], [6.262, 2.087, -4.428], [6.262, 6.262, -4.428], [2.087, 2.087, -4.428], [2.087, 6.262, -4.428], [6.262, 4.174, -2.952], [6.262, 0.0, -2.952], [2.087, 4.174, -2.952], [2.087, 0.0, -2.952], [0.0, 8.349, -1.476], [0.0, 4.174, -1.476], [4.174, 8.349, -1.476], [4.174, 4.174, -1.476], [0.0, 2.087, 0.0], [0.0, 6.262, 0.0], [4.174, 2.087, 0.0], [4.174, 6.262, 0.0], [2.087, 6.262, 1.476], [2.087, 2.087, 1.476], [6.262, 6.262, 1.476], [6.262, 2.087, 1.476], [2.087, 0.0, 2.952], [2.087, 4.174, 2.952], [6.262, 0.0, 2.952], [6.262, 4.174, 2.952], [4.174, 4.174, 4.428], [4.174, 8.349, 4.428], [0.0, 4.174, 4.428], [0.0, 0.0, 4.428], [4.174, 6.261, 5.927], [4.174, 2.086, 5.927], [0.0, 6.261, 5.927], [0.0, 2.086, 5.927], [6.261, 2.088, 7.38], [6.261, 6.263, 7.38], [2.087, 2.088, 7.38], [2.087, 6.263, 7.38], [2.089, 8.349, 8.88], [2.089, 4.175, 8.88], [6.264, 8.349, 8.88], [6.264, 4.175, 8.88], [0.002, 8.349, 10.33], [4.177, 8.349, 10.33], [4.177, 4.174, 10.33], [0.002, 4.174, 10.33], [4.169, 2.091, 12.064], [8.344, 6.266, 12.064], [8.344, 2.091, 12.064], [4.169, 6.266, 12.064], [8.346, 4.178, 13.301], [4.171, 0.004, 13.301], [4.171, 4.178, 13.301], [8.346, 0.004, 13.301], [6.259, 6.266, 13.333], [2.085, 2.091, 13.333], [6.259, 2.091, 13.333], [2.085, 6.266, 13.333], [6.258, 4.18, 14.02], [2.084, 4.18, 14.02], [6.258, 0.005, 14.02], [2.084, 0.006, 14.02], [8.346, 2.092, 14.105], [4.171, 6.267, 14.105], [8.346, 6.267, 14.105], [4.171, 2.092, 14.105], [7.295, 3.145, 15.008], [1.047, 5.216, 15.008], [5.222, 5.216, 15.008], [7.295, 7.319, 15.008], [5.222, 1.041, 15.008], [1.047, 1.041, 15.008], [3.121, 7.319, 15.008], [3.121, 3.145, 15.008], [7.3, 1.048, 15.713], [5.217, 3.138, 15.713], [3.125, 5.222, 15.713], [1.042, 3.138, 15.713], [1.042, 7.312, 15.713], [7.3, 5.222, 15.713], [3.125, 1.048, 15.713], [5.217, 7.312, 15.713], [7.3, 7.311, 17.354], [5.214, 5.224, 17.354], [7.3, 3.136, 17.354], [5.214, 1.049, 17.354], [3.126, 7.311, 17.354], [1.039, 5.224, 17.354], [3.126, 3.136, 17.354], [1.039, 1.049, 17.354], [5.214, 7.31, 18.046], [3.127, 5.224, 18.046], [5.214, 3.136, 18.046], [3.127, 1.049, 18.046], [1.039, 7.31, 18.046], [7.301, 5.224, 18.046], [1.039, 3.136, 18.046], [7.301, 1.049, 18.046], [6.257, 6.267, 19.047], [4.17, 4.18, 19.046], [6.257, 2.093, 19.047], [4.17, 0.006, 19.046], [2.083, 6.267, 19.047], [8.344, 4.18, 19.046], [2.083, 2.093, 19.047], [8.344, 0.006, 19.046], [4.17, 6.267, 19.738], [2.082, 4.18, 19.738], [4.17, 2.093, 19.738], [2.082, 0.005, 19.738], [8.344, 6.267, 19.738], [6.257, 4.18, 19.738], [8.344, 2.093, 19.738], [6.257, 0.005, 19.738], [6.256, 6.267, 21.381], [4.169, 4.18, 21.381], [6.256, 2.093, 21.381], [4.169, 0.005, 21.381], [2.082, 6.267, 21.381], [8.343, 4.18, 21.381], [2.082, 2.093, 21.381], [8.343, 0.006, 21.381], [4.169, 6.267, 22.072], [2.082, 4.18, 22.073], [4.169, 2.092, 22.072], [2.082, 0.005, 22.073], [8.344, 6.267, 22.072], [6.256, 4.18, 22.073], [8.344, 2.092, 22.072], [6.256, 0.005, 22.073], [5.212, 5.223, 23.073], [3.126, 3.136, 23.073], [5.212, 1.049, 23.073], [3.126, 7.311, 23.073], [1.038, 5.223, 23.073], [7.3, 3.136, 23.073], [1.038, 1.049, 23.073], [7.3, 7.311, 23.073], [3.125, 5.224, 23.765], [1.038, 3.136, 23.765], [3.125, 1.049, 23.765], [1.038, 7.31, 23.765], [7.3, 5.224, 23.765], [5.212, 3.136, 23.765], [7.3, 1.049, 23.765], [5.212, 7.31, 23.765]]}, "structure_relaxed_in_r2scan": {"lattice_angstrom": [[8.349, 0.0, 0.0], [0.0, 8.349, 0.0], [4.166, -2.065, 41.144]], "species": ["V", "V", "V", "V", "V", "V", "V", "V", "B", "B", "B", "B", "B", "B", "B", "B", "B", "B", "B", "B", "B", "B", "B", "B", "V", "V", "V", "V", "V", "V", "V", "V", "P", "P", "P", "P", "In", "In", "In", "In", "P", "P", "P", "P", "In", "In", "In", "In", "P", "P", "P", "P", "In", "In", "In", "In", "P", "P", "P", "P", "In", "In", "In", "In", "P", "P", "P", "P", "In", "In", "In", "In", "P", "P", "P", "P", "In", "In", "In", "In", "P", "P", "P", "P", "In", "In", "In", "In", "P", "P", "P", "P", "In", "In", "In", "In", "P", "P", "P", "P", "V", "V", "V", "V", "V", "V", "V", "V", "B", "B", "B", "B", "B", "B", "B", "B", "B", "B", "B", "B", "B", "B", "B", "B", "V", "V", "V", "V", "V", "V", "V", "V", "V", "V", "V", "V", "V", "V", "V", "V", "B", "B", "B", "B", "B", "B", "B", "B", "B", "B", "B", "B", "B", "B", "B", "B", "V", "V", "V", "V", "V", "V", "V", "V", "V", "V", "V", "V", "V", "V", "V", "V", "B", "B", "B", "B", "B", "B", "B", "B", "B", "B", "B", "B", "B", "B", "B", "B", "V", "V", "V", "V", "V", "V", "V", "V"], "cartesian_positions_angstrom": [[5.224, 3.118, -15.734], [1.049, 3.118, -15.734], [1.049, 7.292, -15.734], [5.224, 7.292, -15.734], [3.136, 1.027, -15.734], [7.311, 5.201, -15.734], [3.136, 5.201, -15.734], [7.311, 1.027, -15.734], [3.122, 3.126, -15.025], [3.122, 7.3, -15.025], [1.064, 1.018, -15.025], [1.064, 5.193, -15.025], [7.296, 7.3, -15.025], [7.296, 3.126, -15.025], [5.238, 1.018, -15.025], [5.238, 5.193, -15.025], [4.18, 2.072, -14.139], [0.005, 2.072, -14.139], [4.18, 6.247, -14.139], [0.005, 6.247, -14.139], [2.093, 4.16, -14.033], [2.093, 8.334, -14.033], [6.267, 4.16, -14.033], [6.267, 8.334, -14.033], [0.005, 8.334, -13.346], [0.005, 4.16, -13.346], [4.18, 4.16, -13.346], [4.18, 8.334, -13.346], [2.092, 6.247, -13.301], [2.092, 2.072, -13.301], [6.267, 6.247, -13.301], [6.267, 2.072, -13.301], [0.005, 2.071, -12.11], [0.005, 6.245, -12.111], [4.179, 6.245, -12.11], [4.179, 2.071, -12.111], [6.266, 2.086, -10.358], [2.092, 6.26, -10.358], [2.092, 2.086, -10.358], [6.266, 6.26, -10.358], [2.088, 4.172, -8.872], [6.262, 8.347, -8.872], [2.088, 8.347, -8.872], [6.262, 4.172, -8.872], [4.175, 4.173, -7.384], [4.175, 8.348, -7.384], [0.0, 4.173, -7.384], [0.0, 8.348, -7.384], [4.175, 6.261, -5.901], [4.175, 2.086, -5.901], [0.0, 6.261, -5.901], [0.0, 2.086, -5.901], [6.262, 2.087, -4.428], [6.262, 6.262, -4.428], [2.087, 2.087, -4.428], [2.087, 6.262, -4.428], [6.262, 4.174, -2.952], [6.262, 0.0, -2.952], [2.087, 4.174, -2.952], [2.087, 0.0, -2.952], [0.0, 8.349, -1.476], [0.0, 4.174, -1.476], [4.174, 8.349, -1.476], [4.174, 4.174, -1.476], [0.0, 2.087, 0.0], [0.0, 6.262, 0.0], [4.174, 2.087, 0.0], [4.174, 6.262, 0.0], [2.087, 6.262, 1.476], [2.087, 2.087, 1.476], [6.262, 6.262, 1.476], [6.262, 2.087, 1.476], [2.087, 0.0, 2.952], [2.087, 4.174, 2.952], [6.262, 0.0, 2.952], [6.262, 4.174, 2.952], [4.174, 4.174, 4.428], [4.174, 8.349, 4.428], [0.0, 4.174, 4.428], [0.0, 0.0, 4.428], [4.175, 6.262, 5.9], [4.175, 2.088, 5.9], [0.001, 6.262, 5.9], [0.001, 2.088, 5.9], [6.263, 2.09, 7.382], [6.262, 6.264, 7.382], [2.088, 2.09, 7.382], [2.088, 6.264, 7.382], [2.09, 8.352, 8.869], [2.09, 4.177, 8.869], [6.264, 8.352, 8.869], [6.264, 4.177, 8.869], [0.003, 8.354, 10.353], [4.178, 8.354, 10.353], [4.178, 4.18, 10.353], [0.003, 4.18, 10.353], [4.172, 2.094, 12.1], [8.346, 6.268, 12.1], [8.346, 2.093, 12.1], [4.172, 6.268, 12.1], [8.346, 4.181, 13.288], [4.172, 0.007, 13.288], [4.172, 4.181, 13.288], [8.346, 0.007, 13.288], [6.26, 6.268, 13.335], [2.085, 2.094, 13.335], [6.26, 2.094, 13.335], [2.085, 6.268, 13.335], [6.26, 4.181, 14.021], [2.085, 4.181, 14.021], [6.26, 0.007, 14.021], [2.085, 0.007, 14.021], [8.347, 2.094, 14.127], [4.172, 6.268, 14.127], [8.347, 6.268, 14.127], [4.172, 2.094, 14.127], [7.293, 3.152, 15.013], [1.051, 5.21, 15.013], [5.226, 5.21, 15.013], [7.293, 7.326, 15.013], [5.226, 1.036, 15.013], [1.051, 1.036, 15.013], [3.119, 7.326, 15.013], [3.119, 3.152, 15.013], [7.301, 1.051, 15.721], [5.217, 3.137, 15.721], [3.127, 5.226, 15.721], [1.043, 3.137, 15.721], [1.043, 7.312, 15.721], [7.301, 5.226, 15.721], [3.127, 1.051, 15.721], [5.217, 7.312, 15.721], [7.302, 7.311, 17.365], [5.216, 5.226, 17.365], [7.302, 3.136, 17.365], [5.216, 1.052, 17.365], [3.128, 7.311, 17.365], [1.041, 5.226, 17.365], [3.128, 3.136, 17.365], [1.041, 1.052, 17.365], [5.216, 7.311, 18.056], [3.128, 5.226, 18.056], [5.216, 3.137, 18.056], [3.128, 1.052, 18.056], [1.041, 7.311, 18.056], [7.302, 5.226, 18.056], [1.041, 3.137, 18.056], [7.302, 1.052, 18.056], [6.259, 6.269, 19.055], [4.172, 4.182, 19.051], [6.259, 2.094, 19.055], [4.172, 0.007, 19.051], [2.084, 6.269, 19.055], [8.346, 4.182, 19.051], [2.084, 2.094, 19.055], [8.346, 0.007, 19.051], [4.172, 6.269, 19.748], [2.084, 4.182, 19.746], [4.172, 2.094, 19.748], [2.084, 0.007, 19.746], [8.346, 6.269, 19.748], [6.259, 4.182, 19.746], [8.346, 2.094, 19.748], [6.259, 0.007, 19.746], [6.259, 6.269, 21.387], [4.172, 4.182, 21.38], [6.259, 2.094, 21.387], [4.172, 0.007, 21.38], [2.084, 6.269, 21.387], [8.346, 4.182, 21.38], [2.084, 2.094, 21.387], [8.346, 0.007, 21.38], [4.172, 6.269, 22.076], [2.084, 4.182, 22.079], [4.172, 2.094, 22.076], [2.084, 0.007, 22.079], [8.346, 6.269, 22.076], [6.259, 4.182, 22.079], [8.346, 2.094, 22.076], [6.259, 0.007, 22.079], [5.214, 5.224, 23.075], [3.129, 3.139, 23.074], [5.214, 1.05, 23.075], [3.129, 7.313, 23.074], [1.04, 5.224, 23.075], [7.303, 3.139, 23.074], [1.04, 1.05, 23.075], [7.303, 7.313, 23.074], [3.129, 5.225, 23.766], [1.04, 3.138, 23.766], [3.129, 1.051, 23.766], [1.04, 7.312, 23.766], [7.303, 5.225, 23.766], [5.214, 3.138, 23.766], [7.303, 1.051, 23.766], [5.214, 7.312, 23.766]]}}, {"contact_face": "(010)", "contact_strains_percent": [-0.2, -2.6], "area_angstrom2": 87.1, "formula": "B60In40P48V79", "electron_barrier_eV": 0.5, "hole_barrier_eV": 0.84, "interface_energy_J_per_m2": 1.63, "rough_electron_barriers_at_the_semiconductors_upper_and_lower_faces_from_the_field_in_its_middle_eV": [0.44, 0.56], "k_mesh": [4, 4, 1], "largest_force_eV_per_angstrom": 0.077, "relaxation_settled": true, "thickest_mixed_layer_angstrom": 0.4, "contact_atoms": 139, "contact_atoms_over_3.6_angstrom_from_the_semiconductors": 97, "structure_from_the_learned_potential": {"lattice_angstrom": [[4.174, 8.349, 0.0], [-8.349, 4.174, 0.0], [0.102, 0.108, 39.734]], "species": ["B", "B", "B", "B", "B", "B", "B", "B", "B", "B", "V", "V", "V", "V", "V", "V", "V", "V", "V", "V", "P", "V", "V", "V", "V", "V", "V", "V", "V", "V", "P", "P", "P", "P", "P", "In", "In", "In", "In", "In", "P", "P", "P", "P", "P", "In", "In", "In", "In", "In", "P", "P", "P", "P", "P", "In", "In", "In", "In", "In", "P", "P", "P", "P", "P", "In", "In", "In", "In", "In", "P", "P", "P", "P", "P", "In", "In", "In", "In", "In", "P", "P", "P", "P", "P", "In", "In", "In", "In", "In", "P", "P", "P", "P", "P", "In", "In", "In", "In", "In", "P", "P", "P", "P", "P", "In", "In", "In", "In", "In", "P", "P", "P", "P", "P", "P", "P", "V", "V", "V", "V", "V", "V", "V", "V", "V", "V", "V", "V", "V", "V", "V", "V", "V", "V", "V", "V", "B", "B", "B", "B", "B", "B", "B", "B", "B", "B", "B", "B", "B", "B", "B", "B", "B", "B", "B", "B", "V", "V", "V", "V", "V", "V", "V", "V", "V", "V", "V", "V", "V", "V", "V", "V", "V", "V", "V", "V", "B", "B", "B", "B", "B", "B", "B", "B", "B", "B", "B", "B", "B", "B", "B", "B", "B", "B", "B", "B", "V", "V", "V", "V", "V", "V", "V", "V", "V", "V", "V", "V", "V", "V", "V", "V", "V", "V", "V", "V", "B", "B", "B", "B", "B", "B", "B", "B", "B", "B"], "cartesian_positions_angstrom": [[-4.179, 8.342, -15.404], [1.242, 4.588, -15.294], [-1.252, 7.921, -15.293], [-7.513, 5.834, -15.288], [-0.846, 10.849, -15.288], [-3.761, 11.256, -15.293], [-4.597, 5.427, -15.294], [1.659, 7.51, -15.279], [-1.669, 4.998, -15.28], [-2.092, 2.08, -15.246], [-2.924, 6.68, -14.627], [-5.436, 10.004, -14.629], [-5.841, 7.103, -14.623], [-2.518, 9.581, -14.623], [-6.267, 4.168, -14.599], [3.349, 8.737, -14.572], [-3.36, 3.773, -14.572], [0.388, 9.182, -14.569], [-0.398, 3.328, -14.569], [-0.006, 6.255, -14.564], [-4.18, 8.343, -13.252], [-1.035, 10.951, -12.998], [-7.32, 5.732, -12.998], [1.633, 7.54, -12.976], [-1.64, 4.968, -12.979], [1.489, 4.596, -12.967], [-1.499, 7.913, -12.965], [-2.091, 2.078, -12.854], [-4.516, 5.811, -12.866], [-3.83, 10.872, -12.87], [3.506, 8.646, -12.13], [-3.512, 3.86, -12.126], [0.196, 9.218, -12.099], [-0.206, 3.289, -12.098], [-0.005, 6.255, -12.064], [-2.742, 6.27, -10.455], [2.729, 6.242, -10.461], [-5.914, 6.203, -10.426], [-2.449, 10.479, -10.423], [-2.09, 2.086, -10.051], [-6.218, 8.337, -8.969], [-2.13, 8.35, -8.966], [-6.26, 4.169, -8.838], [2.129, 8.222, -8.802], [-2.128, 4.297, -8.799], [-0.049, 8.299, -7.444], [-4.212, 4.151, -7.322], [-4.175, 8.347, -7.4], [0.037, 0.018, -7.325], [0.049, 4.221, -7.444], [-4.177, 2.03, -5.915], [-4.178, 6.27, -5.895], [-4.169, 10.423, -5.896], [0.005, 2.14, -5.916], [0.001, 6.26, -5.908], [2.087, 6.262, -4.428], [-2.087, 2.087, -4.428], [-2.087, 6.262, -4.428], [-2.087, 10.436, -4.428], [-6.262, 6.262, -4.428], [2.087, 8.349, -2.952], [-2.087, 4.174, -2.952], [-2.087, 8.349, -2.952], [-6.262, 4.174, -2.952], [2.087, 4.174, -2.952], [-4.174, 8.349, -1.476], [0.0, 0.0, -1.476], [0.0, 4.174, -1.476], [0.0, 8.349, -1.476], [-4.174, 4.174, -1.476], [-4.174, 10.436, 0.0], [0.0, 2.087, 0.0], [0.0, 6.262, 0.0], [-4.174, 2.087, 0.0], [-4.174, 6.262, 0.0], [-2.087, 6.262, 1.476], [-2.087, 10.436, 1.476], [-6.262, 6.262, 1.476], [2.087, 6.262, 1.476], [-2.087, 2.087, 1.476], [-2.087, 8.349, 2.952], [-6.262, 4.174, 2.952], [2.087, 4.174, 2.952], [2.087, 8.349, 2.952], [-2.087, 4.174, 2.952], [0.0, 4.174, 4.428], [0.0, 8.349, 4.428], [-4.174, 4.174, 4.428], [-4.174, 8.349, 4.428], [0.0, 0.0, 4.428], [-0.028, 6.266, 5.877], [-4.096, 2.091, 5.907], [-4.203, 6.266, 5.934], [-4.179, 10.427, 5.927], [-0.007, 2.08, 5.907], [-6.303, 6.304, 7.416], [2.028, 6.285, 7.365], [-2.036, 2.061, 7.454], [-2.098, 6.263, 7.375], [-2.022, 10.409, 7.324], [-6.38, 4.145, 8.818], [-1.946, 4.19, 8.889], [-1.902, 8.331, 8.868], [1.92, 4.223, 8.895], [2.015, 8.323, 8.962], [-4.148, 8.996, 9.916], [-4.185, 4.05, 10.07], [-4.271, 11.938, 10.398], [0.078, 7.863, 10.674], [-0.051, 4.709, 10.723], [-3.411, 2.298, 12.1], [-0.536, 1.904, 12.138], [-2.949, 5.344, 12.142], [-5.987, 5.757, 12.153], [-2.15, 11.14, 12.192], [-2.561, 8.234, 12.204], [-5.706, 8.785, 12.221], [-3.924, 9.967, 13.022], [-1.217, 6.537, 13.037], [1.344, 6.321, 13.068], [-4.663, 4.065, 13.062], [-4.29, 7.026, 13.067], [1.992, 8.919, 13.076], [-1.751, 3.612, 13.103], [1.081, 3.252, 13.106], [-7.623, 4.456, 13.112], [-0.904, 9.453, 13.123], [-3.443, 2.384, 14.684], [-3.025, 5.315, 14.682], [-0.531, 1.966, 14.687], [-5.954, 5.738, 14.69], [-5.547, 8.677, 14.691], [3.228, 7.406, 14.698], [-2.196, 11.161, 14.699], [-2.614, 8.244, 14.7], [-0.115, 4.899, 14.706], [0.31, 7.825, 14.726], [-3.87, 9.912, 15.387], [-4.287, 6.992, 15.385], [-1.367, 6.569, 15.395], [-4.697, 4.065, 15.391], [1.554, 6.157, 15.403], [1.98, 9.068, 15.404], [1.139, 3.231, 15.402], [-1.782, 3.643, 15.403], [-7.623, 4.478, 15.405], [-0.946, 9.492, 15.411], [-3.662, 11.368, 16.398], [-7.416, 5.943, 16.396], [-1.989, 2.181, 16.396], [-4.908, 2.606, 16.396], [1.346, 4.695, 16.397], [-1.573, 5.11, 16.396], [-4.491, 5.527, 16.386], [1.77, 7.611, 16.409], [-1.159, 8.028, 16.405], [-4.08, 8.452, 16.384], [-0.735, 0.516, 17.094], [-0.321, 3.436, 17.09], [-3.241, 3.856, 17.085], [-6.162, 4.275, 17.084], [0.095, 6.36, 17.095], [-2.828, 6.778, 17.083], [-5.746, 7.197, 17.081], [0.516, 9.285, 17.095], [-2.41, 9.702, 17.086], [-5.33, 10.117, 17.091], [-3.66, 11.372, 18.727], [-7.417, 5.944, 18.728], [-1.99, 2.187, 18.731], [-4.911, 2.606, 18.728], [1.348, 4.691, 18.727], [-1.573, 5.108, 18.728], [-4.494, 5.526, 18.724], [1.767, 7.615, 18.731], [-1.154, 8.032, 18.728], [-4.077, 8.449, 18.722], [-0.739, 0.517, 19.423], [-0.323, 3.438, 19.421], [-3.241, 3.856, 19.421], [-6.164, 4.274, 19.418], [0.096, 6.361, 19.419], [-2.824, 6.777, 19.413], [-5.749, 7.195, 19.413], [0.516, 9.284, 19.422], [-2.406, 9.702, 19.414], [-5.332, 10.119, 19.416], [3.226, 7.406, 20.423], [-0.53, 1.978, 20.427], [-3.45, 2.396, 20.427], [-2.198, 11.163, 20.42], [-0.113, 4.899, 20.423], [-3.032, 5.317, 20.421], [-5.956, 5.735, 20.419], [0.306, 7.823, 20.424], [-2.615, 8.24, 20.414], [-5.54, 8.657, 20.414], [1.974, 9.077, 21.122], [-1.781, 3.647, 21.122], [-4.702, 4.066, 21.113], [-7.627, 4.483, 21.114], [-1.362, 6.569, 21.111], [-4.286, 6.986, 21.099], [1.138, 3.229, 21.111], [-0.944, 9.494, 21.111], [-3.869, 9.911, 21.1], [1.555, 6.154, 21.111], [3.223, 7.409, 22.753], [-0.533, 1.976, 22.768], [-3.448, 2.4, 22.769], [-2.196, 11.165, 22.747], [-0.114, 4.897, 22.758], [-3.028, 5.316, 22.752], [-5.958, 5.735, 22.747], [0.308, 7.827, 22.758], [-2.607, 8.239, 22.725], [-5.547, 8.66, 22.726], [1.974, 9.081, 23.474], [-1.781, 3.643, 23.474], [-4.704, 4.072, 23.449], [-7.625, 4.478, 23.449], [-1.359, 6.569, 23.444], [-4.285, 6.98, 23.411], [1.143, 3.231, 23.444], [-0.949, 9.493, 23.444], [-3.87, 9.918, 23.411], [1.552, 6.155, 23.444]]}, "structure_relaxed_in_r2scan": {"lattice_angstrom": [[4.174, 8.349, 0.0], [-8.349, 4.174, 0.0], [0.093, 0.107, 39.721]], "species": ["B", "B", "B", "B", "B", "B", "B", "B", "B", "B", "V", "V", "V", "V", "V", "V", "V", "V", "V", "V", "P", "V", "V", "V", "V", "V", "V", "V", "V", "V", "P", "P", "P", "P", "P", "In", "In", "In", "In", "In", "P", "P", "P", "P", "P", "In", "In", "In", "In", "In", "P", "P", "P", "P", "P", "In", "In", "In", "In", "In", "P", "P", "P", "P", "P", "In", "In", "In", "In", "In", "P", "P", "P", "P", "P", "In", "In", "In", "In", "In", "P", "P", "P", "P", "P", "In", "In", "In", "In", "In", "P", "P", "P", "P", "P", "In", "In", "In", "In", "In", "P", "P", "P", "P", "P", "In", "In", "In", "In", "In", "P", "P", "P", "P", "P", "P", "P", "V", "V", "V", "V", "V", "V", "V", "V", "V", "V", "V", "V", "V", "V", "V", "V", "V", "V", "V", "V", "B", "B", "B", "B", "B", "B", "B", "B", "B", "B", "B", "B", "B", "B", "B", "B", "B", "B", "B", "B", "V", "V", "V", "V", "V", "V", "V", "V", "V", "V", "V", "V", "V", "V", "V", "V", "V", "V", "V", "V", "B", "B", "B", "B", "B", "B", "B", "B", "B", "B", "B", "B", "B", "B", "B", "B", "B", "B", "B", "B", "V", "V", "V", "V", "V", "V", "V", "V", "V", "V", "V", "V", "V", "V", "V", "V", "V", "V", "V", "V", "B", "B", "B", "B", "B", "B", "B", "B", "B", "B"], "cartesian_positions_angstrom": [[-4.176, 8.345, -15.402], [1.247, 4.591, -15.278], [-1.25, 7.925, -15.278], [-7.514, 5.834, -15.262], [-0.838, 10.856, -15.264], [-3.758, 11.265, -15.279], [-4.594, 5.425, -15.279], [1.66, 7.515, -15.259], [-1.663, 5.001, -15.26], [-2.089, 2.084, -15.204], [-2.923, 6.681, -14.623], [-5.43, 10.01, -14.621], [-5.837, 7.105, -14.62], [-2.515, 9.586, -14.62], [-6.263, 4.171, -14.588], [3.353, 8.733, -14.553], [-3.355, 3.782, -14.553], [0.385, 9.183, -14.544], [-0.388, 3.333, -14.544], [-0.002, 6.258, -14.544], [-4.176, 8.345, -13.235], [-1.04, 10.96, -12.978], [-7.312, 5.728, -12.976], [1.643, 7.538, -12.956], [-1.646, 4.978, -12.956], [1.506, 4.582, -12.967], [-1.512, 7.933, -12.964], [-2.089, 2.084, -12.821], [-4.516, 5.836, -12.858], [-3.835, 10.854, -12.859], [3.505, 8.635, -12.1], [-3.509, 3.88, -12.098], [0.202, 9.225, -12.071], [-0.207, 3.29, -12.07], [-0.002, 6.258, -12.02], [-2.758, 6.276, -10.425], [2.754, 6.243, -10.424], [-5.91, 6.181, -10.427], [-2.44, 10.513, -10.427], [-2.089, 2.086, -10.064], [-6.223, 8.331, -8.978], [-2.128, 8.363, -8.979], [-6.262, 4.173, -8.831], [2.129, 8.225, -8.807], [-2.13, 4.296, -8.807], [-0.048, 8.289, -7.446], [-4.206, 4.146, -7.32], [-4.175, 8.348, -7.411], [0.031, 0.026, -7.32], [0.047, 4.232, -7.445], [-4.178, 2.023, -5.916], [-4.18, 6.272, -5.896], [-4.169, 10.424, -5.896], [0.003, 2.149, -5.916], [-0.0, 6.261, -5.903], [2.087, 6.262, -4.428], [-2.087, 2.087, -4.428], [-2.087, 6.262, -4.428], [-2.087, 10.436, -4.428], [-6.262, 6.262, -4.428], [2.087, 8.349, -2.952], [-2.087, 4.174, -2.952], [-2.087, 8.349, -2.952], [-6.262, 4.174, -2.952], [2.087, 4.174, -2.952], [-4.174, 8.349, -1.476], [0.0, 0.0, -1.476], [0.0, 4.174, -1.476], [0.0, 8.349, -1.476], [-4.174, 4.174, -1.476], [-4.174, 10.436, 0.0], [0.0, 2.087, 0.0], [0.0, 6.262, 0.0], [-4.174, 2.087, 0.0], [-4.174, 6.262, 0.0], [-2.087, 6.262, 1.476], [-2.087, 10.436, 1.476], [-6.262, 6.262, 1.476], [2.087, 6.262, 1.476], [-2.087, 2.087, 1.476], [-2.087, 8.349, 2.952], [-6.262, 4.174, 2.952], [2.087, 4.174, 2.952], [2.087, 8.349, 2.952], [-2.087, 4.174, 2.952], [0.0, 4.174, 4.428], [0.0, 8.349, 4.428], [-4.174, 4.174, 4.428], [-4.174, 8.349, 4.428], [0.0, 0.0, 4.428], [-0.022, 6.26, 5.877], [-4.088, 2.093, 5.896], [-4.191, 6.267, 5.931], [-4.164, 10.422, 5.923], [-0.001, 2.085, 5.9], [-6.295, 6.292, 7.402], [2.044, 6.26, 7.36], [-2.029, 2.078, 7.444], [-2.089, 6.269, 7.386], [-2.001, 10.389, 7.327], [-6.369, 4.137, 8.793], [-1.984, 4.197, 8.904], [-1.863, 8.328, 8.888], [1.967, 4.199, 8.907], [2.044, 8.316, 8.913], [-4.11, 9.005, 9.941], [-4.229, 4.044, 10.116], [-4.24, 11.908, 10.347], [0.151, 7.889, 10.662], [-0.038, 4.684, 10.662], [-3.429, 2.246, 12.08], [-0.549, 1.921, 12.125], [-2.915, 5.342, 12.156], [-5.988, 5.766, 12.096], [-2.178, 11.146, 12.168], [-2.54, 8.214, 12.204], [-5.75, 8.813, 12.238], [-3.943, 9.957, 13.032], [-1.182, 6.515, 13.076], [1.316, 6.379, 13.045], [-4.66, 4.066, 13.018], [-4.309, 7.022, 13.076], [2.011, 8.876, 13.074], [-1.772, 3.607, 13.131], [1.05, 3.256, 13.123], [-7.636, 4.478, 13.119], [-0.914, 9.461, 13.166], [-3.456, 2.384, 14.679], [-3.023, 5.328, 14.686], [-0.542, 1.974, 14.699], [-5.958, 5.747, 14.666], [-5.564, 8.684, 14.696], [3.22, 7.415, 14.705], [-2.207, 11.165, 14.687], [-2.622, 8.249, 14.69], [-0.123, 4.901, 14.732], [0.297, 7.83, 14.762], [-3.878, 9.915, 15.377], [-4.297, 6.998, 15.38], [-1.376, 6.577, 15.4], [-4.702, 4.07, 15.366], [1.549, 6.161, 15.402], [1.97, 9.075, 15.4], [1.132, 3.232, 15.402], [-1.791, 3.647, 15.406], [-7.625, 4.485, 15.399], [-0.956, 9.5, 15.417], [-3.663, 11.373, 16.398], [-7.42, 5.947, 16.393], [-1.999, 2.185, 16.401], [-4.915, 2.617, 16.391], [1.341, 4.7, 16.406], [-1.583, 5.113, 16.407], [-4.503, 5.529, 16.38], [1.763, 7.616, 16.418], [-1.173, 8.034, 16.416], [-4.087, 8.456, 16.387], [-0.741, 0.519, 17.099], [-0.33, 3.438, 17.1], [-3.25, 3.861, 17.089], [-6.166, 4.28, 17.091], [0.086, 6.366, 17.109], [-2.839, 6.781, 17.086], [-5.752, 7.205, 17.086], [0.506, 9.29, 17.103], [-2.418, 9.707, 17.088], [-5.334, 10.121, 17.096], [-3.664, 11.376, 18.724], [-7.423, 5.945, 18.723], [-1.997, 2.191, 18.73], [-4.917, 2.611, 18.724], [1.342, 4.695, 18.725], [-1.58, 5.112, 18.726], [-4.502, 5.528, 18.721], [1.762, 7.618, 18.732], [-1.16, 8.036, 18.726], [-4.085, 8.453, 18.717], [-0.745, 0.522, 19.426], [-0.328, 3.442, 19.425], [-3.247, 3.86, 19.424], [-6.171, 4.278, 19.418], [0.091, 6.365, 19.425], [-2.83, 6.78, 19.417], [-5.755, 7.2, 19.417], [0.51, 9.288, 19.429], [-2.411, 9.706, 19.417], [-5.338, 10.124, 19.42], [3.22, 7.41, 20.424], [-0.535, 1.981, 20.429], [-3.456, 2.4, 20.428], [-2.202, 11.167, 20.42], [-0.118, 4.903, 20.425], [-3.038, 5.32, 20.422], [-5.964, 5.738, 20.419], [0.3, 7.827, 20.428], [-2.621, 8.243, 20.412], [-5.547, 8.661, 20.412], [1.967, 9.08, 21.134], [-1.785, 3.651, 21.131], [-4.707, 4.069, 21.121], [-7.633, 4.487, 21.123], [-1.37, 6.573, 21.119], [-4.292, 6.991, 21.102], [1.135, 3.233, 21.121], [-0.954, 9.498, 21.121], [-3.875, 9.914, 21.102], [1.552, 6.157, 21.12], [3.215, 7.41, 22.756], [-0.539, 1.972, 22.771], [-3.451, 2.407, 22.771], [-2.202, 11.167, 22.746], [-0.118, 4.899, 22.764], [-3.032, 5.32, 22.756], [-5.964, 5.736, 22.746], [0.3, 7.831, 22.764], [-2.608, 8.241, 22.719], [-5.557, 8.661, 22.718], [1.965, 9.09, 23.485], [-1.781, 3.64, 23.485], [-4.706, 4.077, 23.455], [-7.634, 4.478, 23.455], [-1.362, 6.568, 23.445], [-4.291, 6.983, 23.409], [1.133, 3.227, 23.45], [-0.95, 9.502, 23.45], [-3.875, 9.92, 23.41], [1.545, 6.161, 23.445]]}}, {"contact_face": "(010)", "contact_strains_percent": [5.2, 2.7], "area_angstrom2": 87.1, "formula": "B54In40P49V72", "electron_barrier_eV": 0.29, "hole_barrier_eV": 1.05, "interface_energy_J_per_m2": 1.3, "k_mesh": [4, 4, 1], "largest_force_eV_per_angstrom": 0.064, "relaxation_settled": true, "thickest_mixed_layer_angstrom": 0.0, "contact_atoms": 126, "contact_atoms_over_3.6_angstrom_from_the_semiconductors": 94, "structure_from_the_learned_potential": {"lattice_angstrom": [[4.174, 8.349, 0.0], [-8.349, 4.174, 0.0], [1.868, -5.395, 39.782]], "species": ["B", "B", "B", "B", "B", "B", "B", "B", "B", "V", "V", "V", "V", "V", "V", "V", "V", "V", "V", "V", "V", "V", "V", "V", "V", "V", "V", "P", "P", "P", "P", "P", "P", "P", "In", "In", "In", "In", "In", "P", "P", "P", "P", "P", "In", "In", "In", "In", "In", "P", "P", "P", "P", "P", "In", "In", "In", "In", "In", "P", "P", "P", "P", "P", "In", "In", "In", "In", "In", "P", "P", "P", "P", "P", "In", "In", "In", "In", "In", "P", "P", "P", "P", "P", "In", "In", "In", "In", "In", "P", "P", "P", "P", "P", "In", "In", "In", "In", "In", "P", "P", "P", "P", "P", "In", "In", "In", "In", "In", "P", "P", "P", "P", "P", "P", "P", "V", "V", "V", "V", "V", "V", "V", "V", "V", "V", "V", "V", "V", "V", "V", "V", "V", "V", "B", "B", "B", "B", "B", "B", "B", "B", "B", "B", "B", "B", "B", "B", "B", "B", "B", "B", "V", "V", "V", "V", "V", "V", "V", "V", "V", "V", "V", "V", "V", "V", "V", "V", "V", "V", "B", "B", "B", "B", "B", "B", "B", "B", "B", "B", "B", "B", "B", "B", "B", "B", "B", "B", "V", "V", "V", "V", "V", "V", "V", "V", "V", "V", "V", "V", "V", "V", "V", "V", "V", "V", "B", "B", "B", "B", "B", "B", "B", "B", "B"], "cartesian_positions_angstrom": [[-3.238, 2.817, -15.434], [-6.026, 4.21, -15.43], [0.931, 4.204, -15.427], [-1.849, 5.594, -15.429], [-0.456, 8.379, -15.43], [-4.637, 6.988, -15.426], [-3.245, 9.775, -15.418], [-0.457, 1.428, -15.406], [2.325, 6.99, -15.404], [-2.548, 7.679, -14.802], [-1.156, 10.476, -14.788], [-5.337, 9.069, -14.785], [1.629, 9.088, -14.784], [-3.929, 11.87, -14.767], [-3.938, 4.899, -14.759], [0.23, 6.278, -14.752], [-6.724, 6.294, -14.738], [-1.147, 3.516, -14.724], [0.897, 4.132, -13.175], [-3.234, 2.828, -13.175], [-5.995, 4.22, -13.166], [-0.443, 8.349, -13.154], [-1.879, 5.628, -13.142], [-4.65, 6.959, -13.139], [-3.254, 9.793, -13.098], [-0.422, 1.495, -13.071], [2.322, 6.979, -13.071], [-2.576, 7.71, -12.373], [1.623, 9.107, -12.351], [-5.374, 8.99, -12.348], [-1.091, 10.473, -12.329], [-3.916, 11.942, -12.309], [-3.916, 4.872, -12.281], [0.199, 6.169, -12.218], [-6.725, 6.298, -10.897], [-1.398, 2.185, -10.391], [-1.945, 6.117, -10.266], [2.114, 6.378, -10.165], [-2.543, 10.373, -10.165], [-6.332, 4.299, -9.022], [-6.307, 8.264, -8.985], [-2.082, 8.25, -8.802], [2.134, 8.515, -8.81], [-2.056, 4.081, -8.785], [0.026, 8.396, -7.353], [-4.273, 4.165, -7.469], [-4.252, 8.285, -7.402], [0.051, 0.014, -7.351], [0.064, 4.184, -7.348], [-4.189, 2.132, -5.913], [-4.186, 6.216, -5.925], [-4.172, 10.404, -5.937], [0.011, 2.095, -5.884], [0.012, 6.283, -5.911], [2.087, 6.262, -4.428], [-2.087, 2.087, -4.428], [-2.087, 6.262, -4.428], [-2.087, 10.436, -4.428], [-6.262, 6.262, -4.428], [2.087, 8.349, -2.952], [-2.087, 4.174, -2.952], [-2.087, 8.349, -2.952], [-6.262, 4.174, -2.952], [2.087, 4.174, -2.952], [-4.174, 8.349, -1.476], [0.0, 0.0, -1.476], [0.0, 4.174, -1.476], [0.0, 8.349, -1.476], [-4.174, 4.174, -1.476], [-4.174, 10.436, 0.0], [0.0, 2.087, 0.0], [0.0, 6.262, 0.0], [-4.174, 2.087, 0.0], [-4.174, 6.262, 0.0], [-2.087, 6.262, 1.476], [-2.087, 10.436, 1.476], [-6.262, 6.262, 1.476], [2.087, 6.262, 1.476], [-2.087, 2.087, 1.476], [-2.087, 8.349, 2.952], [-6.262, 4.174, 2.952], [2.087, 4.174, 2.952], [2.087, 8.349, 2.952], [-2.087, 4.174, 2.952], [0.0, 4.174, 4.428], [0.0, 8.349, 4.428], [-4.174, 4.174, 4.428], [-4.174, 8.349, 4.428], [0.0, 0.0, 4.428], [0.051, 6.248, 5.924], [-4.193, 2.096, 5.911], [-4.142, 6.262, 5.939], [-4.219, 10.42, 5.912], [-0.008, 2.096, 5.883], [-6.277, 6.306, 7.352], [2.101, 6.163, 7.47], [-2.093, 2.15, 7.352], [-2.019, 6.183, 7.397], [-2.133, 10.465, 7.348], [2.186, 8.377, 8.789], [-6.432, 4.215, 8.812], [-1.995, 8.353, 8.794], [-2.002, 4.131, 8.981], [1.965, 4.1, 9.021], [-4.114, 7.868, 10.162], [-4.294, 4.206, 10.171], [0.138, 8.5, 10.253], [-0.104, 0.672, 10.414], [-0.031, 3.712, 10.896], [-4.035, 2.252, 12.213], [1.441, 6.489, 12.283], [-5.629, 6.486, 12.301], [-4.159, 9.312, 12.326], [-6.968, 3.68, 12.344], [-2.675, 5.027, 12.351], [-1.397, 7.822, 12.365], [-4.838, 4.372, 13.06], [0.645, 1.63, 13.077], [-3.48, 7.145, 13.102], [-0.641, 5.748, 13.136], [0.688, 8.522, 13.146], [-2.039, 9.958, 13.15], [2.096, 4.405, 13.167], [-1.995, 2.94, 13.168], [3.488, 7.172, 13.17], [-1.376, 0.905, 14.728], [0.021, 3.676, 14.74], [-4.141, 2.282, 14.748], [1.415, 6.465, 14.76], [-5.555, 6.472, 14.764], [-6.946, 3.684, 14.779], [-4.16, 9.245, 14.785], [-2.757, 5.066, 14.784], [-1.365, 7.856, 14.797], [-4.85, 4.377, 15.396], [0.71, 1.595, 15.404], [-3.462, 7.156, 15.414], [-0.673, 5.763, 15.423], [-2.065, 9.944, 15.424], [-2.064, 2.983, 15.422], [0.719, 8.55, 15.427], [2.104, 4.376, 15.428], [3.496, 7.162, 15.43], [0.022, 7.157, 16.438], [2.802, 5.769, 16.439], [-2.765, 8.549, 16.438], [-1.362, 4.373, 16.43], [1.404, 2.984, 16.423], [-4.159, 5.768, 16.423], [-2.759, 1.59, 16.427], [0.013, 0.21, 16.425], [-5.54, 2.986, 16.423], [0.715, 5.07, 17.084], [-4.853, 7.852, 17.078], [-2.069, 6.461, 17.08], [-0.674, 2.288, 17.078], [-6.244, 5.073, 17.069], [-3.46, 3.681, 17.071], [2.106, 7.857, 17.086], [-3.458, 10.642, 17.079], [-0.674, 9.247, 17.079], [0.02, 7.16, 18.74], [2.802, 5.769, 18.74], [-2.763, 8.551, 18.739], [-1.372, 4.376, 18.736], [1.41, 2.985, 18.735], [-4.156, 5.767, 18.735], [-2.763, 1.594, 18.736], [0.02, 0.203, 18.736], [-5.546, 2.987, 18.734], [0.714, 5.072, 19.385], [-4.851, 7.855, 19.384], [-2.069, 6.464, 19.385], [-0.677, 2.289, 19.383], [-6.242, 5.072, 19.381], [-3.46, 3.681, 19.382], [2.106, 7.856, 19.385], [-3.459, 10.639, 19.384], [-0.677, 9.248, 19.385], [1.411, 6.464, 20.396], [-4.155, 9.247, 20.396], [-1.373, 7.856, 20.397], [0.019, 3.681, 20.394], [-5.546, 6.464, 20.394], [-2.765, 5.073, 20.395], [-1.372, 0.898, 20.394], [-6.938, 3.681, 20.394], [-4.156, 2.29, 20.394], [2.108, 4.376, 21.043], [-3.46, 7.16, 21.047], [-0.678, 5.769, 21.043], [0.715, 1.593, 21.042], [-4.852, 4.377, 21.045], [-2.07, 2.986, 21.043], [3.499, 7.16, 21.043], [-2.069, 9.943, 21.046], [0.714, 8.552, 21.043], [1.41, 6.466, 22.701], [-4.151, 9.246, 22.704], [-1.377, 7.859, 22.707], [0.016, 3.682, 22.697], [-5.543, 6.464, 22.704], [-2.768, 5.076, 22.705], [-1.372, 0.899, 22.701], [-6.938, 3.681, 22.703], [-4.159, 2.291, 22.704], [2.106, 4.377, 23.342], [-3.457, 7.161, 23.359], [-0.682, 5.769, 23.346], [0.719, 1.591, 23.344], [-4.855, 4.382, 23.354], [-2.071, 2.988, 23.343], [3.503, 7.159, 23.347], [-2.072, 9.941, 23.357], [0.709, 8.556, 23.347]]}, "structure_relaxed_in_r2scan": {"lattice_angstrom": [[4.174, 8.349, 0.0], [-8.349, 4.174, 0.0], [1.883, -5.43, 39.765]], "species": ["B", "B", "B", "B", "B", "B", "B", "B", "B", "V", "V", "V", "V", "V", "V", "V", "V", "V", "V", "V", "V", "V", "V", "V", "V", "V", "V", "P", "P", "P", "P", "P", "P", "P", "In", "In", "In", "In", "In", "P", "P", "P", "P", "P", "In", "In", "In", "In", "In", "P", "P", "P", "P", "P", "In", "In", "In", "In", "In", "P", "P", "P", "P", "P", "In", "In", "In", "In", "In", "P", "P", "P", "P", "P", "In", "In", "In", "In", "In", "P", "P", "P", "P", "P", "In", "In", "In", "In", "In", "P", "P", "P", "P", "P", "In", "In", "In", "In", "In", "P", "P", "P", "P", "P", "In", "In", "In", "In", "In", "P", "P", "P", "P", "P", "P", "P", "V", "V", "V", "V", "V", "V", "V", "V", "V", "V", "V", "V", "V", "V", "V", "V", "V", "V", "B", "B", "B", "B", "B", "B", "B", "B", "B", "B", "B", "B", "B", "B", "B", "B", "B", "B", "V", "V", "V", "V", "V", "V", "V", "V", "V", "V", "V", "V", "V", "V", "V", "V", "V", "V", "B", "B", "B", "B", "B", "B", "B", "B", "B", "B", "B", "B", "B", "B", "B", "B", "B", "B", "V", "V", "V", "V", "V", "V", "V", "V", "V", "V", "V", "V", "V", "V", "V", "V", "V", "V", "B", "B", "B", "B", "B", "B", "B", "B", "B"], "cartesian_positions_angstrom": [[-3.266, 2.849, -15.424], [-6.048, 4.235, -15.431], [0.906, 4.236, -15.423], [-1.876, 5.63, -15.404], [-0.477, 8.412, -15.419], [-4.651, 7.018, -15.424], [-3.274, 9.807, -15.397], [-0.477, 1.459, -15.394], [2.303, 7.019, -15.382], [-2.568, 7.723, -14.798], [-1.184, 10.503, -14.768], [-5.361, 9.086, -14.787], [1.612, 9.136, -14.768], [-3.949, 11.907, -14.763], [-3.97, 4.925, -14.768], [0.21, 6.319, -14.747], [-6.734, 6.323, -14.742], [-1.165, 3.545, -14.724], [0.818, 4.163, -13.19], [-3.276, 2.852, -13.181], [-6.026, 4.22, -13.184], [-0.457, 8.374, -13.141], [-1.91, 5.634, -13.12], [-4.665, 6.987, -13.164], [-3.296, 9.823, -13.085], [-0.394, 1.542, -13.074], [2.291, 7.007, -13.037], [-2.593, 7.732, -12.394], [1.645, 9.159, -12.346], [-5.445, 8.998, -12.367], [-1.137, 10.49, -12.317], [-3.926, 11.977, -12.304], [-3.948, 4.899, -12.28], [0.162, 6.183, -12.192], [-6.727, 6.319, -10.854], [-1.379, 2.113, -10.318], [-1.918, 6.112, -10.266], [2.23, 6.378, -10.196], [-2.638, 10.361, -10.181], [-6.316, 4.287, -9.031], [-6.284, 8.272, -8.981], [-2.056, 8.243, -8.821], [2.15, 8.47, -8.766], [-2.049, 4.059, -8.808], [0.022, 8.384, -7.344], [-4.264, 4.155, -7.482], [-4.219, 8.262, -7.414], [0.088, 0.003, -7.343], [0.071, 4.174, -7.362], [-4.19, 2.128, -5.908], [-4.183, 6.203, -5.919], [-4.167, 10.386, -5.932], [0.014, 2.091, -5.876], [0.012, 6.267, -5.902], [2.087, 6.262, -4.428], [-2.087, 2.087, -4.428], [-2.087, 6.262, -4.428], [-2.087, 10.436, -4.428], [-6.262, 6.262, -4.428], [2.087, 8.349, -2.952], [-2.087, 4.174, -2.952], [-2.087, 8.349, -2.952], [-6.262, 4.174, -2.952], [2.087, 4.174, -2.952], [-4.174, 8.349, -1.476], [0.0, 0.0, -1.476], [0.0, 4.174, -1.476], [0.0, 8.349, -1.476], [-4.174, 4.174, -1.476], [-4.174, 10.436, 0.0], [0.0, 2.087, 0.0], [0.0, 6.262, 0.0], [-4.174, 2.087, 0.0], [-4.174, 6.262, 0.0], [-2.087, 6.262, 1.476], [-2.087, 10.436, 1.476], [-6.262, 6.262, 1.476], [2.087, 6.262, 1.476], [-2.087, 2.087, 1.476], [-2.087, 8.349, 2.952], [-6.262, 4.174, 2.952], [2.087, 4.174, 2.952], [2.087, 8.349, 2.952], [-2.087, 4.174, 2.952], [0.0, 4.174, 4.428], [0.0, 8.349, 4.428], [-4.174, 4.174, 4.428], [-4.174, 8.349, 4.428], [0.0, 0.0, 4.428], [0.07, 6.254, 5.916], [-4.173, 2.099, 5.904], [-4.119, 6.268, 5.93], [-4.21, 10.422, 5.909], [0.005, 2.099, 5.876], [-6.257, 6.338, 7.344], [2.113, 6.178, 7.486], [-2.075, 2.151, 7.363], [-1.99, 6.214, 7.404], [-2.116, 10.464, 7.345], [2.215, 8.389, 8.824], [-6.366, 4.233, 8.782], [-1.975, 8.377, 8.807], [-1.978, 4.151, 8.967], [1.997, 4.116, 9.022], [-4.083, 7.773, 10.172], [-4.249, 4.337, 10.186], [0.144, 8.524, 10.258], [-0.008, 0.719, 10.334], [-0.019, 3.719, 10.839], [-4.02, 2.237, 12.175], [1.416, 6.474, 12.285], [-5.655, 6.489, 12.315], [-4.159, 9.28, 12.309], [-7.012, 3.713, 12.341], [-2.684, 4.968, 12.366], [-1.403, 7.819, 12.39], [-4.858, 4.361, 13.044], [0.587, 1.688, 13.073], [-3.496, 7.118, 13.086], [-0.668, 5.743, 13.157], [0.694, 8.514, 13.134], [-2.048, 9.959, 13.135], [2.104, 4.391, 13.188], [-1.987, 2.877, 13.18], [3.473, 7.141, 13.183], [-1.392, 0.9, 14.731], [0.009, 3.689, 14.756], [-4.159, 2.272, 14.736], [1.409, 6.448, 14.77], [-5.583, 6.475, 14.77], [-6.984, 3.678, 14.766], [-4.177, 9.241, 14.765], [-2.76, 5.061, 14.788], [-1.386, 7.844, 14.795], [-4.866, 4.373, 15.378], [0.695, 1.591, 15.396], [-3.481, 7.146, 15.396], [-0.686, 5.764, 15.426], [-2.08, 9.938, 15.413], [-2.077, 2.976, 15.421], [0.701, 8.54, 15.406], [2.094, 4.373, 15.435], [3.478, 7.153, 15.427], [0.01, 7.153, 16.433], [2.793, 5.76, 16.436], [-2.784, 8.543, 16.428], [-1.382, 4.371, 16.431], [1.395, 2.975, 16.425], [-4.175, 5.759, 16.412], [-2.781, 1.587, 16.418], [0.001, 0.203, 16.422], [-5.553, 2.985, 16.408], [0.705, 5.067, 17.092], [-4.864, 7.844, 17.081], [-2.086, 6.457, 17.08], [-0.688, 2.282, 17.08], [-6.254, 5.067, 17.07], [-3.481, 3.675, 17.069], [2.09, 7.85, 17.088], [-3.469, 10.639, 17.075], [-0.691, 9.24, 17.075], [0.013, 7.154, 18.726], [2.788, 5.765, 18.727], [-2.773, 8.545, 18.725], [-1.381, 4.371, 18.723], [1.4, 2.98, 18.722], [-4.169, 5.763, 18.72], [-2.774, 1.589, 18.72], [0.008, 0.199, 18.722], [-5.556, 2.982, 18.719], [0.704, 5.067, 19.386], [-4.862, 7.85, 19.381], [-2.08, 6.459, 19.382], [-0.687, 2.285, 19.38], [-6.253, 5.068, 19.379], [-3.469, 3.677, 19.378], [2.096, 7.851, 19.379], [-3.469, 10.634, 19.378], [-0.688, 9.244, 19.379], [1.401, 6.46, 20.39], [-4.164, 9.242, 20.388], [-1.384, 7.853, 20.387], [0.009, 3.675, 20.388], [-5.556, 6.459, 20.387], [-2.776, 5.068, 20.385], [-1.381, 0.895, 20.386], [-6.946, 3.676, 20.386], [-4.166, 2.286, 20.383], [2.1, 4.371, 21.046], [-3.469, 7.157, 21.048], [-0.691, 5.764, 21.044], [0.706, 1.59, 21.043], [-4.86, 4.372, 21.044], [-2.078, 2.982, 21.042], [3.492, 7.155, 21.041], [-2.08, 9.94, 21.044], [0.704, 8.548, 21.039], [1.404, 6.463, 22.685], [-4.163, 9.243, 22.692], [-1.386, 7.85, 22.69], [0.006, 3.674, 22.686], [-5.551, 6.458, 22.694], [-2.776, 5.074, 22.693], [-1.379, 0.89, 22.685], [-6.95, 3.678, 22.689], [-4.166, 2.287, 22.688], [2.096, 4.374, 23.34], [-3.466, 7.154, 23.356], [-0.688, 5.761, 23.341], [0.711, 1.583, 23.34], [-4.864, 4.381, 23.352], [-2.08, 2.986, 23.332], [3.494, 7.158, 23.336], [-2.079, 9.936, 23.347], [0.705, 8.548, 23.327]]}}], "notes_on_the_results": {"notes": ["in cells 1, 2, 3 and 4 the two interfaces together are rich in the semiconductor's anions, as the search could choose among a face's endings and add atoms; a real contact with fewer to draw on could have another barrier", "at electron barriers under 0.09 eV the Fermi level is inside r²SCAN's own conduction band, whose electrons may hold the barrier up", "the search could add or remove atoms at the chemical potentials given, as if from a reservoir, and the interface energy includes what that gained; had the two crystals been their only source, with pure elements left over, the same cells would give 2.81 J/m², or less if those elements reacted in turn"]}, "run_times": ["structure search with the learned potential PET-MAD, 6 runs (126 to 227 atoms): 968 to 1,621 s each on 16 vCPUs (AMD EPYC).", "r²SCAN relaxation in our DFT code, 4 runs (126 to 227 atoms): 93 to 379 s each on 16 vCPUs (AMD EPYC, Intel Xeon).", "r²SCAN single point in our DFT code (126 atoms): 794 s on 16 vCPUs (Intel Xeon).", "r²SCAN single point in our DFT code (196 atoms): 235 s on 16 vCPUs (AMD EPYC).", "r²SCAN single point in our DFT code, 2 runs (215 to 227 atoms): 189 to 256 s each on 60 vCPUs (AMD EPYC)."]}